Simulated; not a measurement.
{"formula": "Pu7AsBr12", "space_group": "R-3", "property": "Bader charges", "method": {"name": "r²SCAN+U (U = 1 eV on Pu), with Bader's analysis of the density", "program": "our DFT code", "known_error": "In our tests on over 100 crystals, our DFT code's and VASP's mean charges of an element differed by 0.01 e in the median, and by about 0.3 e at most, in perchlorates, where our DFT code's match a calculation with all the electrons."}, "notes": ["A Bader charge is not an oxidation state: in a salt it's usually smaller, and in an alloy it also counts how the atoms share the space.", "Our own script averages the atoms' charges, and gives any maximum of the density on a bond between two like atoms of a non-metal or metalloid to those atoms.", "Electrons between the atoms, as in an electride, count as an atom's unless the density has a maximum there.", "The values leave out spin–orbit coupling.", "The remaining notes are on the crystal's structure and ground state.", "The ground state's moments on plutonium are the spins alone, without the orbital moments that spin–orbit coupling brings. The real moments on plutonium, and their order, may be quite different, and in many such metals they vanish.", "r²SCAN+U can choose the wrong magnetic order, or give one to a crystal that really has none."], "caution": "The crystal's structure or ground state is in some doubt; see the notes after the results.", "values": {"mean_charges_e": {"Pu": 1.53, "As": -1.79, "Br": -0.74}, "mean_basin_volumes_Å3": {"Pu": 24.4, "As": 33.5, "Br": 41.4}}, "structure": {"cell": {"a": 15.289, "c": 10.753}, "sites": [["Pu", "3a", 0, 0, 0], ["Pu", "18f", 0.0448, 0.1755, 0.3417], ["As", "3b", 0, 0, 0.5], ["Br", "18f", 0.0237, 0.5852, 0.1609], ["Br", "18f", 0.0449, 0.174, 0.8286]], "relaxed_in": "r²SCAN+U (U = 1 eV on Pu)", "starting_structure": "a calculated one from the Alexandria database"}, "ground_state": {"method": "r²SCAN+U", "program": "our DFT code", "energy_above_hull_meV_per_atom": 4, "magnetic_order": "ferromagnetic"}, "notes_on_the_results": {"notes": ["The basins leave out 3% of the cell, where the density is under 0.001 electrons per bohr³.", "The remaining notes are on the crystal's structure and ground state.", "The crystal comes out as a metal with its U, which suits insulators: a U favours moments, and an order of charges or orbitals that would open a gap can be missed.", "Spin–orbit coupling takes the ground state's density of states at the Fermi level from 0.60 to 0.91 per eV per atom. So large a change may come from a sharp peak, and is then unreliable."]}, "run_times": {"this_property": ["Our DFT code, r²SCAN+U single point with Bader charges (20 atoms, 160 k-points, spin-polarised): 7.7 min on 16 vCPUs (Intel Xeon)."]}}